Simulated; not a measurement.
{"formula": "ScIrGe", "space_group": "Pnma", "property": "surface energy and work function", "of": {"face": "(0 0 1)", "termination": "Sc, with Ge at 0.51 Å beneath it as cut"}, "method": {"name": "r²SCAN on a slab", "program": "dft", "known_error": "In our r²SCAN tests, work functions were 0.2 eV too low on average and up to 0.7 (37 faces of 16 crystals), and five elements' mean surface energies within 21% of measurement; compounds' are untested."}, "notes": ["The surface stress is rough: in our test on one face of a metal, it went from 0.8 to 1.9 N/m with the mesh and the thickness.", "The cut breaks 22.4 Sc–Ir (2.91 to 3.02 Å), 14.9 Sc–Ge (2.83 Å), 7.5 Ir–Ge (2.52 Å) and 7.5 Sc–Sc (3.37 Å) bonds per nm², for the two new faces together.", "The slab is bare and stoichiometric. A learned potential (PET-OMat) chose its cut and starting positions, from which r²SCAN relaxed it. A reconstruction may have been missed, and no other thickness was tried.", "The values leave out spin–orbit coupling."], "structure": {"cell": {"a": 6.491, "b": 4.131, "c": 7.453}, "sites": [["Sc", "4c", 0.0143, 0.25, 0.1895], ["Ir", "4c", 0.1621, 0.25, 0.5576], ["Ge", "4c", 0.283, 0.25, 0.8785]], "relaxed_in": "r²SCAN", "starting_structure": "a calculated one from the Materials Project", "slab": {"atoms": 24, "thickness_A": 14.9, "surface_cell": {"a": 4.13, "b": 6.49, "gamma": 90.0}}}, "values": {"surface_energy_J_per_m2": 1.99, "work_function_eV": 3.14, "tensile_surface_stress_averaged_over_directions_N_per_m": 1.4, "outer_atoms_move_out_from_slab_middle_A": {"Sc": -0.21}}, "ground_state": {"method": "r²SCAN", "program": "dft", "energy_above_hull_meV_per_atom": 0, "magnetic_order": "none"}, "run_times": {"this_property": ["The learned potential PET-OMat, first guess at the structure, which DFT may not use (12 atoms): 10 s on 4 vCPUs (Intel Xeon).", "The learned potential PET-OMat, screening and relaxations of candidate slabs, 3 runs (at most 112 atoms): from 53 s (1 face) to 5.0 min (14 faces) on 16 vCPUs (AMD EPYC), summing to 6.8 min.", "r²SCAN relaxation in a fixed cell (36 atoms, 36 k-points, cell with vacuum, 6 steps): 51 s on 16 vCPUs (AMD EPYC).", "r²SCAN single point (36 atoms, 84 k-points, cell with vacuum): 4 s on one H100 GPU.", "r²SCAN single point (12 atoms, 1,176 k-points): 2.5 min on 4 vCPUs (Intel Xeon Platinum 8488C).", "r²SCAN relaxation in a fixed cell, 2 runs (24 atoms, cell with vacuum, 6 steps): 28 s (45 k-points) and 40 s (54 k-points) on 16 vCPUs (AMD EPYC).", "r²SCAN single point, 4 runs: from 19 s (12 atoms, 1,134 k-points) to 38 s (24 atoms, 126 k-points, cell with vacuum) on 16 vCPUs (AMD EPYC), summing to 1.8 min.", "Together these used 3.0 vCPU-hours and 4 s of an H100.", "These runs were for 3 cuts of its faces together."]}}